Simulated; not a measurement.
{"material": "P6₃mc MoN(10-10) on Fm-3m Ca(100)", "family": "joints between two conductors", "design": {"substrate": "Ca", "film": "MoN", "fit": 1}, "method": "One abrupt interface between two stoichiometric slabs in vacuum, at 0 K, with the film strained to the substrate. Indices are on the axes of each space group's standard setting. Each crystal was relaxed beforehand in r²SCAN+rVV10 in VASP. The learned potential PET-MAD ranked its faces and endings, and with D3 chose the arrangement, and but for magnetic metals and some other magnets set the film's thinning and inner displacements and each slab's far face, which DFT holds as they are. r²SCAN+rVV10 in our DFT code (PAW, 480 eV, dipole correction) relaxed up to 6 Å on each side of the interface, and the same atoms of each slab alone, for up to three pairs of endings. The values are those of the pair with the highest work of separation less the cost of its two cuts, which is the potential's less what the bare slabs gain in DFT. That pair's bare film is then compared, by its shape, with a table, made once beforehand, of the substrates that this library's calculations relaxed for the same cut of its face. Here the most like of them lies clearly above the lowest in a cell that tiles this one, of those with no more paired anions. So the film is also started from that lowest slab, strained to fit, and relaxed and run in the same way as the search's. It ends 0.28 J/m² lower, so the work of separation, the film's bare levels and the contact potential are that film's.", "check_against_measurements": {"summary": "The works were compared with published values for 30 pairs. The 6 pairs of solid elements, whose values rest on estimated surface energies, were 0.27 J/m² off (root mean square), but the 24 of a metal on a carbide, nitride or boride, mostly measured as liquid drops and then raised by 28% (the median by which the solid metals' calculated surface energies exceed their liquids' measured surface tensions), were 1.3 J/m² too high on average, and their differences hardly beat predicting none (1.15 against 1.26 J/m²). The work functions of 41 faces, nearly all of elements, were 0.31 eV off, and 0.11 eV too low on average. Works between other compounds, and the distance, are unchecked. About a fifth of the library was added after this comparison: most of its magnets, ordered alloys and semimetals, every crystal of over 24 atoms, and those with Pr, Nd or a noble gas.", "properties": {"work of separation": {"bar": "missed, with an error in a change of 1.18 J/m², against a bar of 0.45 and 1.44 for predicting no change", "least_change_taken_as_resolved": "1.45 J/m²"}, "contact potential": {"bar": "missed, with an error in a change of 0.41 eV, against a bar of 0.30 and 0.82 for predicting no change", "least_change_taken_as_resolved": "0.45 eV"}}}, "warnings": ["Nothing tests how far the two crystals would react in time, or whether this interface could be grown. Other faces, endings or oxygen contents can give very different values."], "caution": "Some of these results are doubtful; see the notes after them.", "substrate": {"formula": "Ca", "space_group": "Fm-3m", "lattice_lengths_A": [5.555, 5.555, 5.555], "face": "(100)", "cells_in_the_ending": 1, "outer_planes_before_relaxing": "Ca, Ca at 2.8 Å", "bare_work_function_eV": 2.86}, "film": {"formula": "MoN", "space_group": "P6_3mc", "lattice_lengths_A": [5.733, 5.733, 5.637], "face": "(10-10)", "cells_in_the_ending": 1, "outer_planes_before_relaxing": "N₂, Mo₄ at 0.8 Å, N₂ at 1.7 Å, N₂ at 2.5 Å", "on_the_relaxed_bare_face": "each element's outermost atom lies at a depth of 0.0 Å for N and 0.8 Å for Mo", "note": "The lattice lengths are the unstrained crystal's, and the bare levels the strained film's.", "bare_work_function_eV": 4.93}, "fit": "1 cell of MoN(10-10) on 2 of Ca(100), with [1-210] along [001], in 30.9 Å² and 58 atoms; the film is strained by −1.5% and −3.1% in the plane and +2.8% along its normal", "values": {"work_of_separation_J_per_m2": 1.97, "shortest_distance_across_A": 2.42, "contact_potential_eV": 2.07}, "standard_errors": {}, "definitions": {"work_of_separation_J_per_m2": "The energy to part the interface into two relaxed slabs, with the film still strained.", "shortest_distance_across_A": "The shortest distance between an atom of the substrate and one of the film.", "contact_potential_eV": "The film's work function less the substrate's, on the bare faces that join."}, "search": ["the learned potential PET-MAD, with D3's dispersion, relaxed 32 placings of 2 pairs of endings, and has a work of separation of 2.25 J/m² for this one, against its own bare slabs", "MoN ends, before relaxing and in one cell of its face, in N₂, Mo₄ at 0.8 Å, N₂ at 1.7 Å, N₂ at 2.5 Å"], "other_endings": ["with MoN ending in another arrangement of the same planes, the search's own cells rank 0.02 J/m² behind in the same DFT, and that pair was taken no further", "another pair of endings ties with the first, in this ranking or in the potential's alone, so its values could have come first"], "bonding": "shortest distance across 2.42 Å (N–Ca, the film's atom first); contacts within 1.17 times their covalent radii and 0.7 Å of both atoms' shortest: N–Ca 13.0 per nm² at 2.42–2.56 Å, Mo–Ca 6.5 per nm² at 2.82–2.86 Å", "structure": {"cell_A": [[3.928, 3.928, 0.0], [-3.928, 3.928, 0.0], [0.0, 0.0, 40.32]], "symbols": "Ca Ca Ca Ca Ca Ca Ca Ca Ca Ca N N Mo Mo Mo Mo N N N N Mo Mo Mo Mo N N N N Mo Mo Mo Mo N N N N Mo Mo Mo Mo N N N N Mo Mo Mo Mo N N N N Mo Mo Mo Mo N N", "substrate_atoms": 10, "positions_from_the_learned_potential_A": [[-0.0, 7.85, 6.54], [-1.97, 5.89, 9.23], [0.0, 0.0, 11.99], [1.95, 1.97, 14.76], [-3.79, 3.8, 17.73], [-0.0, 3.92, 6.54], [1.96, 5.89, 9.23], [0.0, 3.93, 11.99], [1.97, 5.89, 14.76], [-0.15, 4.07, 17.76], [0.86, 2.89, 33.75], [2.73, 4.95, 33.78], [2.77, 3.07, 33.02], [0.68, 0.98, 33.01], [-1.08, 2.95, 32.97], [0.8, 4.83, 32.97], [-1.2, 4.95, 32.3], [0.82, 6.85, 32.3], [1.83, 3.88, 31.41], [-0.14, 1.92, 31.4], [-0.18, 3.93, 30.68], [1.79, 5.88, 30.66], [3.78, 3.88, 30.52], [1.82, 1.94, 30.48], [-0.1, 5.82, 29.67], [-2.07, 3.85, 29.69], [2.74, 4.93, 28.92], [0.73, 3.02, 28.92], [0.84, 1.01, 28.19], [2.73, 2.91, 28.16], [0.84, 4.94, 27.87], [-1.19, 2.91, 27.9], [0.72, 6.96, 27.13], [-1.22, 4.95, 27.13], [-0.09, 1.87, 26.39], [1.86, 3.83, 26.35], [1.83, 5.88, 25.62], [-0.19, 3.87, 25.63], [1.77, 1.91, 25.33], [3.8, 3.91, 25.33], [-2.06, 3.84, 24.57], [-0.12, 5.81, 24.6], [0.76, 2.98, 23.83], [2.68, 5.0, 23.83], [2.8, 3.0, 23.03], [0.77, 0.94, 23.05], [-1.1, 2.97, 22.82], [0.76, 4.86, 22.84], [-1.27, 5.01, 22.04], [0.82, 6.85, 22.11], [1.8, 3.92, 21.26], [-0.07, 1.88, 21.26], [-0.21, 3.86, 20.59], [-2.05, 2.06, 20.47], [3.74, 3.77, 20.52], [1.96, 2.06, 20.21], [-0.01, 5.81, 19.48], [-2.09, 3.95, 19.5]], "relaxed_positions_A": [[-0.0, 7.85, 6.54], [-1.97, 5.89, 9.23], [0.0, 0.0, 11.99], [1.96, 1.96, 14.77], [-3.67, 3.65, 17.72], [-0.0, 3.92, 6.54], [1.96, 5.89, 9.23], [0.0, 3.93, 11.99], [2.0, 5.85, 14.75], [-0.2, 4.1, 17.78], [0.84, 2.95, 33.76], [2.71, 5.01, 33.78], [2.76, 3.13, 33.02], [0.67, 1.04, 33.01], [-1.09, 3.01, 32.97], [0.78, 4.89, 32.97], [-1.21, 5.01, 32.3], [0.81, 6.91, 32.3], [1.81, 3.94, 31.41], [-0.15, 1.98, 31.4], [-0.19, 3.99, 30.68], [1.77, 5.94, 30.66], [3.77, 3.94, 30.53], [1.81, 2.0, 30.48], [-0.11, 5.88, 29.67], [-2.08, 3.91, 29.69], [2.72, 4.99, 28.93], [0.72, 3.08, 28.92], [0.82, 1.07, 28.19], [2.72, 2.97, 28.16], [0.82, 5.0, 27.88], [-1.21, 2.97, 27.9], [0.71, 7.02, 27.14], [-1.23, 5.01, 27.14], [-0.11, 1.93, 26.39], [1.85, 3.89, 26.35], [1.82, 5.94, 25.62], [-0.2, 3.93, 25.63], [1.76, 1.97, 25.33], [3.78, 3.97, 25.33], [-2.07, 3.89, 24.58], [-0.13, 5.88, 24.63], [0.74, 3.03, 23.83], [2.68, 5.03, 23.84], [2.79, 3.02, 23.05], [0.75, 0.99, 23.04], [-1.15, 2.99, 22.82], [0.78, 4.92, 22.85], [-1.26, 5.03, 22.09], [0.79, 6.92, 22.12], [1.8, 3.94, 21.26], [-0.11, 1.93, 21.21], [-0.17, 3.91, 20.64], [-2.12, 2.04, 20.54], [3.69, 3.82, 20.48], [1.96, 2.04, 20.27], [-0.06, 5.86, 19.44], [-2.07, 3.93, 19.51]], "largest_force_eV_per_A": 0.064}, "notes_on_the_results": {"warnings": ["Alone, the slab of MoN has rearranged, moving an atom of N by 1.5 Å. Its bare levels are that slab's, and the work is measured against it.", "The joined cell is the search's own, and wasn't started again from the lower bare film, so it may not be the lowest. A lower one would have a higher work, and could have another line-up and dipole.", "The comparison with measurements had each search's own bare slabs and joined cell, so it doesn't test a work that is found this way."]}, "run_times": ["structure search with the learned potential PET-MAD and D3 (58 atoms): 122 s on 16 vCPUs (AMD EPYC).", "r²SCAN+rVV10 relaxation of a slab in our DFT code, 4 runs (48 to 58 atoms): 168 to 286 s each on 16 vCPUs (Intel Xeon).", "r²SCAN+rVV10 single point of a slab in our DFT code, 4 runs (48 to 58 atoms): 52 to 386 s each on 16 vCPUs (Intel Xeon).", "r²SCAN+rVV10 relaxation of a slab in our DFT code (10 atoms): 23 s on 16 vCPUs (Intel Xeon).", "r²SCAN+rVV10 single point of a slab in our DFT code (10 atoms): 20 s on 16 vCPUs (Intel Xeon).", "r²SCAN+rVV10 relaxation of the film that starts from the table's slab in our DFT code (48 atoms): 240 s on 16 vCPUs (Intel Xeon).", "r²SCAN+rVV10 single point of the film that starts from the table's slab in our DFT code (48 atoms): 66 s on 16 vCPUs (Intel Xeon)."]}